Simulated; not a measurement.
{"formula": "MgIn2GeN4", "space_group": "I-42m", "property": "core-level binding energy in X-ray photoemission", "of": {"line": "In 3d5/2"}, "method": {"name": "HSE06 without the valence electrons' spin–orbit coupling, with a core electron taken out of one atom in a supercell of 64 atoms, and the valence electrons relaxed (ΔSCF)", "program": "dft", "known_error": "In our tests without moments, this calculation in HSE06 put 15 measured lines of elements past Ti too low by 0.4 to 2.8 eV, so only differences between one element's crystals should be set against measurements."}, "notes": ["The hole leaves the supercell charged. The DFT code adds 0.36 eV for its periodic images, with the electrons' permittivity of 6.0 to 6.2 that it gives in r²SCAN.", "Counted from the valence band's top, an energy tells as much of that top as of the atom's charge, and a spectrum that is counted from the Fermi level would lie higher.", "The energies are the calculation's own, with no measured line to set their scale. In the supercell, the DFT code's search for a lower state of the electrons was off. Satellites, vibrations and surfaces are left out.", "The remaining notes are on the crystal's structure and ground state.", "The gap in r²SCAN is typically 20 to 30% too narrow, by our tests."], "values": {"binding_energy_from_the_valence_band_top_eV": 439.92, "counted_from": "the valence band's top"}, "structure": {"cell": {"a": 4.838, "c": 9.295}, "sites": [["Mg", "2a", 0, 0, 0], ["In", "4d", 0, 0.5, 0.25], ["Ge", "2b", 0, 0, 0.5], ["N", "8i", 0.2295, 0.2295, 0.3891]], "relaxed_in": "r²SCAN", "starting_structure": "a calculated one from the Alexandria database"}, "ground_state": {"method": "r²SCAN", "program": "dft", "energy_above_hull_meV_per_atom": 40, "magnetic_order": "none"}, "notes_on_the_results": {"notes": ["The same calculation in plain r²SCAN gives 442.76 eV. Part of that difference is the core's own, and alike in all of the element's crystals."]}, "run_times": {"this_property": ["HSE06 single point (8 atoms, 128 k-points): 12 s on 16 vCPUs (AMD EPYC).", "r²SCAN DFPT permittivity and Born charges with their ground state (8 atoms, 200 k-points, 8×8×8 k-mesh for the density and further k-points of its own for the field's response): 25 s on 16 vCPUs (AMD EPYC).", "pydefect, image-charge correction: 1 s on 4 vCPUs (Intel Xeon).", "HSE06 ΔSCF core-level binding energy from a ground state and a spin-polarised core-hole run (64 atoms, 16 k-points): 20 min on 32 vCPUs (Intel Xeon).", "r²SCAN single point (8 atoms, 128 k-points): 6 s on 4 vCPUs (Intel Xeon).", "r²SCAN ΔSCF core-level binding energy from a ground state and a spin-polarised core-hole run (64 atoms, 16 k-points): 55 s on 16 vCPUs (AMD EPYC).", "Together these used 11 vCPU-hours."]}}